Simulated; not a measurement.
{"material": "amorphous Mg₀.₉Hf₀.₁O₁.₁ on Ge", "family": "amorphous insulators on silicon, germanium and other cubic channels", "design": {"channel": "Ge", "host": "Mg", "guest": "Hf", "share": 0.1, "nitrogen": 0}, "what": "one periodic stack of amorphous Mg₀.₉Hf₀.₁O₁.₁ and Ge(001), with two interfaces", "formula": "Hf7Mg66Ge88O96", "method": "A stack is periodic, with two abrupt interfaces on Ge(001), and has no native oxide, interlayer, hydrogen or fixed charge. The insulator has just enough extra anions to take the electrons of the faces' cut bonds. The insulator was melted and quenched between the faces by the learned potential PET-MAD, with every mass set to 25 u, under restraints that keep the channel whole, its back bonds free of anions, the anions apart and the film unpolarised. Then r²SCAN relaxed it for up to about eight steps at one k-point, with the channel's inner planes held, and lined up the two sides by the potentials at their atoms. The insulator's edges are medians over 6 cells of the glass alone, which PET-MAD quenched and r²SCAN relaxed. They are from PBE0 with 1/ε∞ of exact exchange, in one snapshot of PET-MAD's zero-point and 300 K vibrations. The channel's edges are HSE06's at r²SCAN's lattice, with the valence edge raised as spin–orbit coupling raises r²SCAN's. The code is our DFT code, but for the channel's lattice and spin–orbit shift and the glass's ε∞, which are VASP's.", "check_against_measurements": {"summary": "This method failed its check, against internal photoemission from one group on 12 channels and photoemission from seven groups on silicon. Between channels, a change in the insulator's conduction edge over the channel's valence edge was 0.68 eV off (root mean square), where 0.5 was allowed and predicting no change gives 0.70. A change of insulator was 0.69 eV off for electrons, against 0.64, and 0.87 for holes, against 0.92. Without silica, both were about twice as far off as predicting no change. Against internal photoemission, the conduction edges of insulators other than silica lay 0.5 eV too low on silicon, on average, and 0.5 eV too high on germanium. Barriers for holes were 0.7 eV too high on average, and Al₂O₃'s and HfO₂'s on silicon 0.9 to 2.3 eV too high. Nine of the alloy channels weren't compared, SiGe among them. The channel's gap, which the barrier for electrons subtracts, is unchecked, as are the density, the permittivity and the bonds.", "properties": {}}, "caveats": ["The potential feels no long-range field, and it sets where the ions near the interface end up, and so the interface's dipole. Melting eight pairs again in r²SCAN moved their mean barriers by up to 0.7 eV, and the standard errors leave that out.", "A stack has a gap if r²SCAN gives it over 0.3 eV at its one k-point. The others are averaged in, and the mean is unsound if they are the majority.", "By our own rule, a cell is partly crystallised if its cations' strongest Bragg peak is over half a perfect crystal's. Glassy ones have 0.15 to 0.4 of it, and some lie between.", "The hybrid's gaps of these glasses can miss those of real films by about 2 eV either way. Silica's is 9.9 eV against a measured 8.9 (Afanas'ev and Stesmans, 2000)."], "this_stack": {"electron_barrier_ev": 1.938, "hole_barrier_ev": 3.299, "r2scan_gap_at_one_k_point_ev": 0.928}, "mean_of_all_stacks": {"electron_barrier_ev": 2.441, "hole_barrier_ev": 2.795, "percent_with_a_gap": 90.0}, "partly_crystallised": false, "strongest_bragg_peak_of_the_cations": 0.122, "mean_atom_of_the_channel_faces": {"bonds_to_insulator_anions": 2.062, "bonds_to_insulator_cations": 0.312, "bonds_along_the_face": 0.0, "share_with_under_four_bonds": 0.0}, "largest_force_left_ev_angstrom": 0.133, "quench_ps": 13.8, "structure_from_learned_potential": {"lattice_angstrom": [[11.361, 0.0, 0.0], [0.0, 11.361, 0.0], [0.0, 0.0, 32.422]], "sites_fractional": [["Ge", 0.045, 0.0403, 0.44], ["Ge", 0.25, 0.2593, 0.4356], ["Ge", 0.9863, 0.4775, 0.4368], ["Ge", 0.2664, 0.7777, 0.4335], ["Ge", 0.4798, 0.9825, 0.4392], ["Ge", 0.7603, 0.2584, 0.4316], ["Ge", 0.533, 0.5211, 0.4434], ["Ge", 0.7453, 0.7332, 0.4386], ["Ge", 0.128, 0.3791, 0.3914], ["Ge", 0.3794, 0.1286, 0.3947], ["Ge", 0.1294, 0.8908, 0.3923], ["Ge", 0.3837, 0.6247, 0.3978], ["Ge", 0.6239, 0.3831, 0.3935], ["Ge", 0.8859, 0.1223, 0.3945], ["Ge", 0.6292, 0.8756, 0.3972], ["Ge", 0.8806, 0.6242, 0.3943], ["Ge", 0.0021, 0.2513, 0.3496], ["Ge", 0.2561, 0.0082, 0.349], ["Ge", 0.0034, 0.7544, 0.3517], ["Ge", 0.2554, 0.5067, 0.3515], ["Ge", 0.5025, 0.2528, 0.3511], ["Ge", 0.7529, 0.0, 0.3523], ["Ge", 0.5026, 0.7517, 0.3521], ["Ge", 0.7532, 0.5028, 0.35], ["Ge", 0.125, 0.125, 0.3066], ["Ge", 0.375, 0.375, 0.3066], ["Ge", 0.125, 0.625, 0.3066], ["Ge", 0.375, 0.875, 0.3066], ["Ge", 0.625, 0.125, 0.3066], ["Ge", 0.875, 0.375, 0.3066], ["Ge", 0.625, 0.625, 0.3066], ["Ge", 0.875, 0.875, 0.3066], ["Ge", 0.0, 0.0, 0.2628], ["Ge", 0.25, 0.25, 0.2628], ["Ge", 0.0, 0.5, 0.2628], ["Ge", 0.25, 0.75, 0.2628], ["Ge", 0.5, 0.0, 0.2628], ["Ge", 0.75, 0.25, 0.2628], ["Ge", 0.5, 0.5, 0.2628], ["Ge", 0.75, 0.75, 0.2628], ["Ge", 0.125, 0.375, 0.219], ["Ge", 0.375, 0.125, 0.219], ["Ge", 0.125, 0.875, 0.219], ["Ge", 0.375, 0.625, 0.219], ["Ge", 0.625, 0.375, 0.219], ["Ge", 0.875, 0.125, 0.219], ["Ge", 0.625, 0.875, 0.219], ["Ge", 0.875, 0.625, 0.219], ["Ge", 0.0, 0.25, 0.1752], ["Ge", 0.25, 0.0, 0.1752], ["Ge", 0.0, 0.75, 0.1752], ["Ge", 0.25, 0.5, 0.1752], ["Ge", 0.5, 0.25, 0.1752], ["Ge", 0.75, 0.0, 0.1752], ["Ge", 0.5, 0.75, 0.1752], ["Ge", 0.75, 0.5, 0.1752], ["Ge", 0.125, 0.125, 0.1314], ["Ge", 0.375, 0.375, 0.1314], ["Ge", 0.125, 0.625, 0.1314], ["Ge", 0.375, 0.875, 0.1314], ["Ge", 0.625, 0.125, 0.1314], ["Ge", 0.875, 0.375, 0.1314], ["Ge", 0.625, 0.625, 0.1314], ["Ge", 0.875, 0.875, 0.1314], ["Ge", 0.0006, 0.9995, 0.0853], ["Ge", 0.2529, 0.2443, 0.0867], ["Ge", 0.0014, 0.4957, 0.0849], ["Ge", 0.2454, 0.7518, 0.0853], ["Ge", 0.4989, 0.9986, 0.0843], ["Ge", 0.7466, 0.2535, 0.0868], ["Ge", 0.4914, 0.5063, 0.0881], ["Ge", 0.7514, 0.7485, 0.0871], ["Ge", 0.131, 0.3666, 0.0421], ["Ge", 0.3689, 0.1199, 0.0382], ["Ge", 0.135, 0.8838, 0.0388], ["Ge", 0.369, 0.6236, 0.0406], ["Ge", 0.6152, 0.3813, 0.0464], ["Ge", 0.8698, 0.1314, 0.0423], ["Ge", 0.6302, 0.8735, 0.0421], ["Ge", 0.8643, 0.6138, 0.0415], ["Ge", 0.0138, 0.234, 0.9971], ["Ge", 0.2303, 0.0509, 0.9792], ["Ge", 0.9763, 0.7605, 0.0031], ["Ge", 0.262, 0.4767, 0.9953], ["Ge", 0.4842, 0.2724, 0.0007], ["Ge", 0.7661, 0.9902, 0.997], ["Ge", 0.517, 0.7349, 0.0002], ["Ge", 0.7117, 0.5137, 0.9979], ["Mg", 0.7839, 0.7293, 0.6336], ["O", 0.7351, 0.2109, 0.4824], ["O", 0.5035, 0.5668, 0.6693], ["Mg", 0.8843, 0.4303, 0.6681], ["O", 0.7794, 0.6694, 0.5729], ["O", 0.0203, 0.4812, 0.885], ["Mg", 0.1484, 0.6095, 0.5144], ["Mg", 0.7609, 0.2263, 0.8376], ["O", 0.8161, 0.3893, 0.8161], ["O", 0.2728, 0.3481, 0.5681], ["Mg", 0.744, 0.7971, 0.8234], ["O", 0.2415, 0.681, 0.8807], ["O", 0.5347, 0.9167, 0.6997], ["O", 0.1964, 0.7441, 0.4807], ["O", 0.6768, 0.8845, 0.7753], ["O", 0.9644, 0.6803, 0.6378], ["O", 0.5363, 0.2311, 0.9517], ["Mg", 0.0934, 0.6228, 0.9134], ["O", 0.4284, 0.7242, 0.7288], ["Mg", 0.3691, 0.6091, 0.6005], ["O", 0.0222, 0.5097, 0.4882], ["Mg", 0.6285, 0.5439, 0.9064], ["Mg", 0.9644, 0.1754, 0.9039], ["O", 0.5074, 0.4995, 0.5828], ["Mg", 0.2549, 0.3889, 0.7737], ["Hf", 0.5288, 0.7483, 0.6715], ["Mg", 0.2944, 0.8866, 0.6084], ["Mg", 0.0266, 0.9356, 0.9485], ["Hf", 0.3781, 0.5424, 0.8678], ["Mg", 0.8553, 0.7241, 0.9054], ["Mg", 0.8832, 0.5817, 0.8362], ["Hf", 0.5078, 0.8719, 0.7643], ["Mg", 0.3292, 0.6685, 0.7765], ["Mg", 0.3272, 0.0926, 0.7666], ["O", 0.841, 0.8999, 0.6411], ["O", 0.6562, 0.4494, 0.7456], ["Mg", 0.6391, 0.114, 0.5213], ["Mg", 0.175, 0.2657, 0.5238], ["O", 0.0682, 0.2481, 0.8626], ["O", 0.4809, 0.6481, 0.9019], ["Mg", 0.5899, 0.144, 0.7777], ["Mg", 0.3776, 0.0377, 0.5277], ["O", 0.864, 0.9272, 0.8283], ["O", 0.82, 0.4267, 0.5497], ["O", 0.2288, 0.1111, 0.552], ["Mg", 0.0359, 0.0746, 0.5446], ["O", 0.2759, 0.9388, 0.7423], ["O", 0.4723, 0.0278, 0.7927], ["Mg", 0.865, 0.4216, 0.9138], ["O", 0.6792, 0.9597, 0.5507], ["O", 0.9906, 0.7217, 0.8633], ["O", 0.7881, 0.6551, 0.7939], ["O", 0.4015, 0.1559, 0.874], ["Mg", 0.0193, 0.898, 0.8552], ["Mg", 0.6924, 0.5152, 0.5805], ["O", 0.3127, 0.3862, 0.8852], ["Mg", 0.5481, 0.806, 0.9045], ["O", 0.307, 0.61, 0.5423], ["Mg", 0.2232, 0.0349, 0.6885], ["Mg", 0.4782, 0.1093, 0.6795], ["Mg", 0.2941, 0.8065, 0.7048], ["O", 0.884, 0.8862, 0.9845], ["O", 0.1784, 0.9807, 0.8458], ["O", 0.9084, 0.9092, 0.5567], ["O", 0.5865, 0.1907, 0.7179], ["O", 0.336, 0.1511, 0.7112], ["O", 0.955, 0.0012, 0.9003], ["O", 0.333, 0.0371, 0.6355], ["O", 0.816, 0.2607, 0.8936], ["Mg", 0.9917, 0.3802, 0.835], ["Mg", 0.8636, 0.3164, 0.5059], ["O", 0.4992, 0.4581, 0.489], ["O", 0.2113, 0.2592, 0.6412], ["Mg", 0.3387, 0.5551, 0.6919], ["Mg", 0.0634, 0.5253, 0.7379], ["Mg", 0.9621, 0.9518, 0.6863], ["Mg", 0.3936, 0.4516, 0.535], ["Mg", 0.6022, 0.1913, 0.6034], ["O", 0.878, 0.3095, 0.7145], ["O", 0.4746, 0.2624, 0.6351], ["O", 0.3657, 0.413, 0.724], ["O", 0.0215, 0.9846, 0.4894], ["Mg", 0.3852, 0.2618, 0.9219], ["O", 0.4609, 0.8178, 0.9594], ["O", 0.3556, 0.7578, 0.6472], ["O", 0.1332, 0.8582, 0.685], ["O", 0.5313, 0.2943, 0.7976], ["O", 0.4819, 0.1285, 0.5653], ["Mg", 0.3963, 0.2824, 0.8359], ["O", 0.7591, 0.1484, 0.7824], ["O", 0.8711, 0.3699, 0.448], ["Mg", 0.9796, 0.8267, 0.5039], ["O", 0.3764, 0.8709, 0.4609], ["Mg", 0.8959, 0.5749, 0.536], ["O", 0.0029, 0.2454, 0.5321], ["Hf", 0.8606, 0.0015, 0.7729], ["O", 0.7045, 0.7125, 0.6912], ["O", 0.0717, 0.0868, 0.9824], ["O", 0.7324, 0.0398, 0.9474], ["O", 0.1876, 0.5107, 0.9495], ["O", 0.2587, 0.157, 0.9398], ["O", 0.506, 0.0542, 0.4858], ["O", 0.0172, 0.6923, 0.5383], ["Mg", 0.7, 0.9508, 0.6782], ["Mg", 0.2621, 0.2964, 0.6975], ["Mg", 0.3237, 0.7949, 0.9226], ["O", 0.7148, 0.4589, 0.6427], ["O", 0.0627, 0.1004, 0.6895], ["O", 0.6433, 0.0465, 0.6313], ["Mg", 0.1299, 0.1378, 0.8228], ["O", 0.1866, 0.7577, 0.7951], ["O", 0.1518, 0.7988, 0.603], ["Mg", 0.7545, 0.8105, 0.5392], ["Mg", 0.2823, 0.039, 0.8929], ["Mg", 0.2919, 0.8432, 0.836], ["Mg", 0.5357, 0.426, 0.636], ["Mg", 0.5185, 0.3431, 0.7386], ["O", 0.6231, 0.6329, 0.9759], ["O", 0.5384, 0.4682, 0.8574], ["Mg", 0.636, 0.4378, 0.8085], ["O", 0.9923, 0.3611, 0.6261], ["O", 0.1286, 0.3605, 0.7317], ["O", 0.2653, 0.2288, 0.798], ["Mg", 0.0205, 0.2198, 0.7326], ["Mg", 0.895, 0.2875, 0.5818], ["O", 0.7279, 0.4372, 0.9517], ["O", 0.3747, 0.373, 0.9773], ["Mg", 0.5442, 0.9404, 0.5887], ["O", 0.3936, 0.886, 0.5582], ["O", 0.2349, 0.5484, 0.6363], ["O", 0.7912, 0.5727, 0.8885], ["O", 0.149, 0.1496, 0.4562], ["Hf", 0.8057, 0.0194, 0.5943], ["O", 0.21, 0.9288, 0.9417], ["O", 0.9427, 0.8563, 0.7419], ["Mg", 0.1616, 0.406, 0.6134], ["O", 0.957, 0.1132, 0.6005], ["O", 0.1946, 0.6403, 0.7135], ["O", 0.7123, 0.8194, 0.885], ["Mg", 0.1395, 0.3664, 0.9076], ["O", 0.9, 0.551, 0.7155], ["Mg", 0.7816, 0.9806, 0.8871], ["O", 0.407, 0.9049, 0.8818], ["Mg", 0.1216, 0.637, 0.8303], ["Hf", 0.1293, 0.6983, 0.6527], ["O", 0.0016, 0.2987, 0.9475], ["O", 0.8202, 0.7781, 0.4838], ["O", 0.6024, 0.8009, 0.6204], ["O", 0.4348, 0.7753, 0.808], ["Mg", 0.3385, 0.768, 0.5195], ["O", 0.8156, 0.0365, 0.7108], ["O", 0.0094, 0.0986, 0.7785], ["Mg", 0.7561, 0.1956, 0.7206], ["Mg", 0.8305, 0.4378, 0.7569], ["Hf", 0.3315, 0.1928, 0.5999], ["O", 0.9995, 0.7336, 0.9481], ["O", 0.6624, 0.0969, 0.8656], ["Mg", 0.1157, 0.8564, 0.7531], ["Mg", 0.6767, 0.186, 0.9209], ["O", 0.7458, 0.1852, 0.5713], ["O", 0.3049, 0.5262, 0.8096], ["O", 0.279, 0.3311, 0.4817], ["Mg", 0.836, 0.7075, 0.7389], ["O", 0.0288, 0.517, 0.7981], ["Mg", 0.5046, 0.0354, 0.8558], ["Mg", 0.9871, 0.7817, 0.5876], ["O", 0.6364, 0.6353, 0.4585], ["Mg", 0.0462, 0.1996, 0.6422], ["Mg", 0.6697, 0.5409, 0.6958]]}, "structure_after_r2scan": {"lattice_angstrom": [[11.361, 0.0, 0.0], [0.0, 11.361, 0.0], [0.0, 0.0, 32.422]], "sites_fractional": [["Ge", 0.0399, 0.0354, 0.4405], ["Ge", 0.2452, 0.2521, 0.4357], ["Ge", 0.9856, 0.4761, 0.4375], ["Ge", 0.2692, 0.7767, 0.4337], ["Ge", 0.4802, 0.9829, 0.4394], ["Ge", 0.7609, 0.2593, 0.4324], ["Ge", 0.5271, 0.521, 0.4435], ["Ge", 0.7406, 0.7304, 0.4391], ["Ge", 0.1276, 0.3776, 0.3921], ["Ge", 0.3779, 0.1267, 0.395], ["Ge", 0.1285, 0.8877, 0.3935], ["Ge", 0.3825, 0.6251, 0.3973], ["Ge", 0.6221, 0.3818, 0.3949], ["Ge", 0.8838, 0.1229, 0.395], ["Ge", 0.6298, 0.8762, 0.3979], ["Ge", 0.8787, 0.6229, 0.3954], ["Ge", 0.0015, 0.2509, 0.3496], ["Ge", 0.254, 0.0062, 0.3491], ["Ge", 0.002, 0.7528, 0.3517], ["Ge", 0.2543, 0.5054, 0.3509], ["Ge", 0.5019, 0.2518, 0.3509], ["Ge", 0.7527, 0.9998, 0.3518], ["Ge", 0.5031, 0.7519, 0.3518], ["Ge", 0.7518, 0.5007, 0.3503], ["Ge", 0.125, 0.125, 0.3066], ["Ge", 0.375, 0.375, 0.3066], ["Ge", 0.125, 0.625, 0.3066], ["Ge", 0.375, 0.875, 0.3066], ["Ge", 0.625, 0.125, 0.3066], ["Ge", 0.875, 0.375, 0.3066], ["Ge", 0.625, 0.625, 0.3066], ["Ge", 0.875, 0.875, 0.3066], ["Ge", 0.0, 0.0, 0.2628], ["Ge", 0.25, 0.25, 0.2628], ["Ge", 0.0, 0.5, 0.2628], ["Ge", 0.25, 0.75, 0.2628], ["Ge", 0.5, 0.0, 0.2628], ["Ge", 0.75, 0.25, 0.2628], ["Ge", 0.5, 0.5, 0.2628], ["Ge", 0.75, 0.75, 0.2628], ["Ge", 0.125, 0.375, 0.219], ["Ge", 0.375, 0.125, 0.219], ["Ge", 0.125, 0.875, 0.219], ["Ge", 0.375, 0.625, 0.219], ["Ge", 0.625, 0.375, 0.219], ["Ge", 0.875, 0.125, 0.219], ["Ge", 0.625, 0.875, 0.219], ["Ge", 0.875, 0.625, 0.219], ["Ge", 0.0, 0.25, 0.1752], ["Ge", 0.25, 0.0, 0.1752], ["Ge", 0.0, 0.75, 0.1752], ["Ge", 0.25, 0.5, 0.1752], ["Ge", 0.5, 0.25, 0.1752], ["Ge", 0.75, 0.0, 0.1752], ["Ge", 0.5, 0.75, 0.1752], ["Ge", 0.75, 0.5, 0.1752], ["Ge", 0.125, 0.125, 0.1314], ["Ge", 0.375, 0.375, 0.1314], ["Ge", 0.125, 0.625, 0.1314], ["Ge", 0.375, 0.875, 0.1314], ["Ge", 0.625, 0.125, 0.1314], ["Ge", 0.875, 0.375, 0.1314], ["Ge", 0.625, 0.625, 0.1314], ["Ge", 0.875, 0.875, 0.1314], ["Ge", 0.0001, 0.9998, 0.086], ["Ge", 0.2545, 0.2434, 0.0876], ["Ge", 0.0013, 0.495, 0.0859], ["Ge", 0.2469, 0.7508, 0.0861], ["Ge", 0.4995, 0.9992, 0.086], ["Ge", 0.7467, 0.2535, 0.0876], ["Ge", 0.4912, 0.5058, 0.0887], ["Ge", 0.7521, 0.7479, 0.088], ["Ge", 0.1292, 0.364, 0.0436], ["Ge", 0.3713, 0.1176, 0.0396], ["Ge", 0.1333, 0.8811, 0.0404], ["Ge", 0.3686, 0.6231, 0.0408], ["Ge", 0.6153, 0.381, 0.0474], ["Ge", 0.8691, 0.1307, 0.0431], ["Ge", 0.6298, 0.8738, 0.0442], ["Ge", 0.8648, 0.6132, 0.0425], ["Ge", 0.0177, 0.2267, 0.999], ["Ge", 0.2305, 0.0348, 0.9844], ["Ge", 0.9751, 0.7612, 0.0055], ["Ge", 0.2587, 0.4741, 0.9974], ["Ge", 0.4828, 0.2724, 0.0029], ["Ge", 0.7653, 0.9882, 0.9993], ["Ge", 0.5173, 0.7378, 0.0024], ["Ge", 0.7101, 0.5153, 0.0001], ["Mg", 0.785, 0.7307, 0.6357], ["O", 0.7361, 0.2098, 0.4832], ["O", 0.503, 0.566, 0.671], ["Mg", 0.8828, 0.4279, 0.6707], ["O", 0.7804, 0.6674, 0.5753], ["O", 0.0131, 0.4786, 0.8876], ["Mg", 0.1484, 0.6106, 0.5156], ["Mg", 0.7495, 0.2303, 0.8397], ["O", 0.8128, 0.392, 0.8198], ["O", 0.273, 0.3494, 0.5699], ["Mg", 0.7392, 0.7952, 0.8244], ["O", 0.2364, 0.6759, 0.883], ["O", 0.5312, 0.9152, 0.7012], ["O", 0.2069, 0.7373, 0.4813], ["O", 0.6685, 0.8797, 0.7773], ["O", 0.9647, 0.6815, 0.64], ["O", 0.5351, 0.233, 0.9538], ["Mg", 0.0878, 0.6222, 0.9151], ["O", 0.4253, 0.7204, 0.7295], ["Mg", 0.3697, 0.6093, 0.6037], ["O", 0.0226, 0.5091, 0.4889], ["Mg", 0.6226, 0.5514, 0.9094], ["Mg", 0.9605, 0.1735, 0.905], ["O", 0.5094, 0.4985, 0.585], ["Mg", 0.2511, 0.389, 0.776], ["Hf", 0.5312, 0.7479, 0.6729], ["Mg", 0.2936, 0.8861, 0.6084], ["Mg", 0.0261, 0.9322, 0.9495], ["Hf", 0.3732, 0.5446, 0.8694], ["Mg", 0.8519, 0.724, 0.9072], ["Mg", 0.8802, 0.5796, 0.8387], ["Hf", 0.4996, 0.8705, 0.7659], ["Mg", 0.3181, 0.6714, 0.7773], ["Mg", 0.3246, 0.0916, 0.7679], ["O", 0.838, 0.9025, 0.6437], ["O", 0.6546, 0.4527, 0.7486], ["Mg", 0.6392, 0.1129, 0.5218], ["Mg", 0.1755, 0.2686, 0.5253], ["O", 0.0678, 0.2479, 0.8653], ["O", 0.4675, 0.6524, 0.9073], ["Mg", 0.5873, 0.1423, 0.7806], ["Mg", 0.3781, 0.0382, 0.5283], ["O", 0.8609, 0.9243, 0.8299], ["O", 0.8211, 0.4266, 0.5511], ["O", 0.2278, 0.1114, 0.5531], ["Mg", 0.039, 0.0777, 0.5452], ["O", 0.2809, 0.9343, 0.7447], ["O", 0.468, 0.0273, 0.7951], ["Mg", 0.8561, 0.4216, 0.9143], ["O", 0.6766, 0.96, 0.5525], ["O", 0.9879, 0.7187, 0.8663], ["O", 0.7859, 0.652, 0.7961], ["O", 0.3949, 0.1533, 0.8771], ["Mg", 0.0176, 0.8944, 0.8561], ["Mg", 0.695, 0.5128, 0.5831], ["O", 0.3127, 0.3867, 0.8878], ["Mg", 0.5452, 0.809, 0.9066], ["O", 0.306, 0.6106, 0.5458], ["Mg", 0.2212, 0.0361, 0.6893], ["Mg", 0.4782, 0.114, 0.6816], ["Mg", 0.2999, 0.8125, 0.7037], ["O", 0.884, 0.8863, 0.9877], ["O", 0.1757, 0.9803, 0.8499], ["O", 0.9022, 0.9039, 0.5587], ["O", 0.5834, 0.1933, 0.7217], ["O", 0.3332, 0.151, 0.7127], ["O", 0.9518, 0.9987, 0.9021], ["O", 0.329, 0.0366, 0.6364], ["O", 0.8112, 0.2581, 0.8959], ["Mg", 0.9889, 0.3777, 0.8369], ["Mg", 0.8633, 0.3146, 0.5073], ["O", 0.4909, 0.4635, 0.4898], ["O", 0.2112, 0.2589, 0.6429], ["Mg", 0.3418, 0.5591, 0.6963], ["Mg", 0.0613, 0.5256, 0.7399], ["Mg", 0.959, 0.9534, 0.6881], ["Mg", 0.3948, 0.4552, 0.5379], ["Mg", 0.6018, 0.1922, 0.6044], ["O", 0.8756, 0.3105, 0.7182], ["O", 0.4734, 0.2614, 0.6369], ["O", 0.3653, 0.414, 0.7278], ["O", 0.0155, 0.984, 0.4908], ["Mg", 0.3804, 0.2573, 0.9252], ["O", 0.4625, 0.8242, 0.9624], ["O", 0.3574, 0.7587, 0.6474], ["O", 0.1349, 0.8607, 0.6863], ["O", 0.5357, 0.2948, 0.8029], ["O", 0.4808, 0.1293, 0.5666], ["Mg", 0.393, 0.2784, 0.8385], ["O", 0.7568, 0.1467, 0.7859], ["O", 0.8705, 0.3697, 0.4496], ["Mg", 0.9667, 0.829, 0.5056], ["O", 0.3791, 0.8701, 0.4603], ["Mg", 0.8933, 0.5754, 0.5354], ["O", 0.004, 0.2472, 0.5338], ["Hf", 0.8622, 0.0035, 0.7752], ["O", 0.7042, 0.7111, 0.6929], ["O", 0.0727, 0.0797, 0.9854], ["O", 0.7296, 0.0352, 0.9497], ["O", 0.1819, 0.5082, 0.9521], ["O", 0.2677, 0.142, 0.9465], ["O", 0.5062, 0.0534, 0.4864], ["O", 0.015, 0.6933, 0.538], ["Mg", 0.6978, 0.9537, 0.6804], ["Mg", 0.2627, 0.2986, 0.6994], ["Mg", 0.3261, 0.7843, 0.9247], ["O", 0.7145, 0.454, 0.6451], ["O", 0.0606, 0.1013, 0.6915], ["O", 0.6421, 0.0492, 0.6334], ["Mg", 0.1308, 0.1369, 0.8259], ["O", 0.1778, 0.7605, 0.7988], ["O", 0.1511, 0.7968, 0.6043], ["Mg", 0.7465, 0.8072, 0.5419], ["Mg", 0.2812, 0.0318, 0.8975], ["Mg", 0.2878, 0.8443, 0.8379], ["Mg", 0.5352, 0.425, 0.6381], ["Mg", 0.5184, 0.3455, 0.7432], ["O", 0.6214, 0.6343, 0.9783], ["O", 0.5374, 0.4839, 0.8589], ["Mg", 0.6363, 0.4484, 0.8111], ["O", 0.9914, 0.3599, 0.6286], ["O", 0.1275, 0.361, 0.7333], ["O", 0.2644, 0.2282, 0.8], ["Mg", 0.0194, 0.2213, 0.7345], ["Mg", 0.8961, 0.2885, 0.5833], ["O", 0.7256, 0.4381, 0.9543], ["O", 0.3704, 0.37, 0.98], ["Mg", 0.5426, 0.9417, 0.5908], ["O", 0.3942, 0.8859, 0.5587], ["O", 0.234, 0.5485, 0.6399], ["O", 0.7858, 0.5739, 0.8912], ["O", 0.143, 0.1445, 0.456], ["Hf", 0.8052, 0.0186, 0.5956], ["O", 0.2086, 0.9168, 0.9452], ["O", 0.9419, 0.857, 0.7435], ["Mg", 0.1616, 0.4067, 0.6156], ["O", 0.9577, 0.1113, 0.6019], ["O", 0.1924, 0.6452, 0.7172], ["O", 0.7089, 0.8177, 0.887], ["Mg", 0.1344, 0.3677, 0.9098], ["O", 0.8982, 0.5515, 0.7177], ["Mg", 0.7788, 0.9788, 0.8874], ["O", 0.4039, 0.9021, 0.8841], ["Mg", 0.1194, 0.6338, 0.8321], ["Hf", 0.1295, 0.6995, 0.6546], ["O", 0.0043, 0.2905, 0.9497], ["O", 0.8108, 0.7726, 0.486], ["O", 0.604, 0.8017, 0.6218], ["O", 0.4273, 0.7726, 0.8096], ["Mg", 0.3428, 0.7647, 0.5203], ["O", 0.813, 0.0379, 0.7138], ["O", 0.0084, 0.1026, 0.7815], ["Mg", 0.7534, 0.1969, 0.7241], ["Mg", 0.8294, 0.441, 0.76], ["Hf", 0.3306, 0.1922, 0.6011], ["O", 0.9962, 0.7324, 0.951], ["O", 0.6564, 0.0944, 0.8681], ["Mg", 0.1163, 0.8462, 0.7521], ["Mg", 0.6726, 0.1805, 0.9231], ["O", 0.7467, 0.185, 0.5726], ["O", 0.2953, 0.5287, 0.8118], ["O", 0.2779, 0.322, 0.4816], ["Mg", 0.8322, 0.7082, 0.7408], ["O", 0.0257, 0.5139, 0.8003], ["Mg", 0.4982, 0.0341, 0.8574], ["Mg", 0.9871, 0.7773, 0.5883], ["O", 0.6303, 0.6347, 0.4588], ["Mg", 0.0467, 0.1981, 0.6435], ["Mg", 0.6695, 0.5396, 0.6977]]}, "definitions": "The barrier for holes is the channel's valence edge less the insulator's, and that for electrons is the insulator's conduction edge less the channel's. By our own rule, the glass's valence edge passes over one filled level for every 20 anions, which in oxides usually puts it 0.2 to 0.7 eV under the highest, and with nitrogen can put it further. Its conduction edge passes over up to as many empty levels that are spread over fewer than ten atoms.", "run_times": ["r²SCAN and HSE06 on the channel's crystal in our DFT code (8 atoms): 44 s on 16 vCPUs (Intel Xeon).", "melt, quench and vibrations of the glass with PET-MAD, 6 runs (126 atoms): 3,063 to 3,180 s each on 4 vCPUs (AMD EPYC).", "r²SCAN relaxation of the glass in our DFT code, 6 runs (126 atoms): 109 to 370 s each on 16 vCPUs (AMD EPYC, Intel Xeon).", "levels of the glass in our DFT code, once with HSE06 and twice with dielectric-dependent PBE0, 6 runs (126 atoms): 371 to 721 s each on 16 vCPUs (AMD EPYC).", "melt and quench of the insulator on the channel with PET-MAD, 10 runs (257 atoms): 1,273 to 5,210 s each on 16 vCPUs (AMD EPYC).", "r²SCAN relaxation of the stack in our DFT code, 10 runs (257 atoms): 260 to 1,007 s each on 16 vCPUs (AMD EPYC, Intel Xeon)."]}